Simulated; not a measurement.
{"material": "amorphous SiO₂/largely crystalline HfO₂ with an oxide layer of 75% Sr and 25% Ho", "family": "dipole layers between amorphous silica and largely crystalline hafnia", "design": {"dopant": "Sr", "codopant": "Ho", "share": 25}, "added_cations_1e14_per_cm2": {"Ho": 1.81, "Sr": 5.44}, "method": "Learned potentials made this structure. NEP89 quenched the two films, and PET-MAD relaxed them, and then, with every mass set to 25 u, melted the middle of the stack at 5000 K, held it at 3200 K for 4.5 ps, cooled it to 1400 K in 9 ps and then to 100 K, and relaxed it. r²SCAN in our DFT code at 500 eV (PAW, Γ point, dipole correction) then relaxed it for up to 12 steps, towards 0.12 eV/Å. Atoms tagged 0 stayed where the potentials put them, and those tagged 2 moved as one body. The undoped stacks' and crystalline oxides' values were calculated beforehand in our DFT code, with the same PAW files. A threshold shift is the vacuum step of a blank, which is the same stack with a layer of HfO₂, less this stack's. The learned potential is poor for open 4f shells, so it melted Y in place of Ho, and only the DFT relaxation tells the two apart. There Ho is trivalent, with its 4f electrons held in the core, so their levels are left out of the gap.", "check_against_measurements": "This method missed its check: for six elements, differences between mean shifts were 0.32 V off, where 0.25 was allowed and predicting no change gives 0.44. That supports a large change's direction, and not its size. The other quantities are unchecked. No measured shift was compared for Ho. Measured with Sr alone, in other stacks: the most negative of five caps of unknown dose (Kirsch et al., Applied Physics Letters, 2008), whose shifts were 0.25 to 0.6 V in size (Sivasubramani et al., VLSI Symposium 2007).", "limits": "There is no silicon channel, gate metal or fixed charge, and the layer was put at the interface by hand. The potentials have no explicit long-range electrostatics. PET-MAD's energies favour large dipoles more than r²SCAN's do, so it probably exaggerates differences between layers. The slab's free faces can set its gap. The melt's height is fixed by an assumed volume for each oxide, which the added thickness mostly repeats.", "note": "This is one small glass. Its step scatters from glass to glass by 0.6 to 1.2 V, depending on the layer, so only the mean of many is a prediction. A state's shares are as our DFT code divides it among the atoms, and another division would give other shares.", "caution": "Some of these results are doubtful; see the notes after them.", "zero_of_the_shifts": "The blank only adds HfO₂ to HfO₂, which should shift nothing, yet its vacuum step lies 0.26 ± 0.05 V from that of the stack with no layer, for an unknown cause. So the zero of these shifts is unsure by about that much, and those from the blank were mostly more negative than the measured ones.", "threshold_shift_of_all_cells_V": {"mean": -0.954, "standard_error": 0.081, "cells": 128, "mean_from_the_stack_with_no_layer": -0.689}, "r2SCAN": {"vacuum_step_hafnia_less_silica_eV": 0.882, "slab_gap_eV": 3.739, "highest_filled_state_shares": {"Si": 0.0, "O": 0.95, "Hf": 0.05, "Sr": 0.0, "Ho": 0.0}, "lowest_empty_state_shares": {"Si": 0.28, "O": 0.61, "Hf": 0.01, "Sr": 0.1, "Ho": 0.0}, "threshold_shift_V": -1.279, "largest_force_left_eV_per_angstrom": 0.09, "dopants": {"Ho": {"effective_coordination_number": 5.5, "oxygen_bond_angstrom": 2.288, "share_of_its_oxygens_on_Si": 0.73, "share_of_its_oxygens_on_Hf": 0.45}, "Sr": {"effective_coordination_number": 4.99, "oxygen_bond_angstrom": 2.511, "share_of_its_oxygens_on_Si": 0.63, "share_of_its_oxygens_on_Hf": 0.56}}, "Si_O_Si_bridges": 39, "oxygens_on_one_Si": 18, "O_O_bonds": 0}, "structure_from_the_learned_potentials": {"cell_angstrom": [10.5, 10.5, 30.0], "elements": "Si O O Si Si Si Si O O Si Si O Si O O O O O O Si O O Si O O O O Si O Si O Si O O O O O O Si O O O Si O Si O Si Si O Si O Si Si O O Si O O O O O O O Si O Si O O O O O O O O O O Hf O O O O O O Hf Hf O Hf Hf Hf Hf O Hf O O Hf Hf Hf O O O O O O Hf Hf O O O O O O O Hf O O Hf O O O O O Hf O Hf O O O O O O O Hf O Hf O Hf Hf O O O Hf O Hf Hf Sr O O Sr O O Sr O Sr O O Ho Sr O O Sr Ho", "tags": "11100111110010101000110110011010100010101011100001110010100110110111010111121121121111111211121121112122112111212211122121112212122112112111221111111111111111111", "positions_angstrom": [[1.485, 2.122, 14.522], [3.805, 3.914, 12.743], [4.665, 7.383, 11.216], [3.596, 3.694, 6.583], [5.059, 10.08, 8.403], [4.9, 3.89, 16.74], [4.256, 4.739, 14.04], [6.392, 9.897, 13.549], [8.678, 1.484, 11.585], [9.989, 0.063, 15.599], [6.963, 6.134, 8.17], [6.933, 4.547, 8.461], [9.681, 0.245, 11.254], [4.485, 0.013, 5.192], [3.83, 3.367, 17.874], [4.47, 0.942, 7.707], [2.328, 1.729, 13.116], [0.477, 1.61, 7.85], [4.698, 9.013, 7.255], [1.615, 8.083, 7.042], [5.652, 5.552, 13.808], [10.373, 5.779, 9.363], [4.222, 6.594, 6.536], [9.919, 3.481, 10.896], [7.468, 3.753, 10.84], [10.227, 4.294, 7.192], [6.672, 10.283, 8.569], [4.835, 8.942, 11.028], [4.643, 4.816, 10.353], [5.058, 1.201, 6.189], [8.303, 3.498, 13.329], [3.952, 9.093, 5.791], [9.797, 10.429, 9.624], [4.401, 7.62, 5.255], [2.312, 8.982, 5.832], [0.42, 6.954, 6.969], [3.185, 5.913, 14.379], [8.428, 6.353, 7.468], [4.358, 3.384, 9.686], [5.656, 6.439, 7.278], [0.606, 0.026, 11.827], [4.059, 3.789, 8.13], [4.911, 0.095, 13.3], [3.384, 2.473, 10.65], [7.092, 3.21, 9.318], [4.502, 2.638, 5.739], [7.608, 0.792, 7.67], [0.862, 3.185, 7.667], [8.03, 2.126, 8.542], [7.263, 9.08, 12.385], [0.025, 1.258, 14.58], [0.513, 4.438, 10.291], [9.959, 5.845, 7.708], [2.048, 3.235, 6.567], [8.754, 9.552, 11.986], [10.395, 0.1, 8.104], [7.043, 6.814, 9.626], [1.39, 3.783, 9.094], [3.802, 5.15, 5.934], [4.221, 9.564, 9.669], [4.052, 9.647, 12.256], [8.996, 0.065, 7.241], [2.258, 1.354, 15.75], [3.546, 2.392, 12.277], [0.916, 9.347, 7.843], [8.638, 3.086, 11.841], [5.694, 2.46, 9.565], [6.367, 9.414, 11.074], [6.688, 1.162, 6.354], [1.57, 4.854, 11.38], [2.917, 7.122, 7.45], [7.406, 7.502, 12.638], [2.554, 7.27, 18.356], [9.943, 5.22, 19.902], [9.192, 7.575, 21.027], [6.84, 0.362, 24.808], [7.13, 9.231, 16.32], [9.806, 2.384, 19.769], [8.77, 6.139, 23.167], [1.492, 7.316, 12.24], [4.451, 0.668, 18.073], [10.034, 4.098, 22.426], [6.984, 7.41, 15.805], [8.529, 8.089, 19.165], [3.385, 10.309, 16.484], [9.8, 7.81, 17.712], [3.086, 1.774, 19.076], [5.498, 7.029, 20.173], [0.254, 2.439, 21.562], [5.368, 5.939, 23.677], [1.333, 2.285, 18.15], [5.692, 2.321, 21.825], [2.769, 8.392, 15.979], [3.68, 9.53, 23.635], [5.89, 10.317, 19.773], [10.425, 6.009, 21.748], [7.706, 7.717, 22.461], [1.533, 1.059, 20.554], [4.839, 8.583, 19.056], [3.903, 10.494, 20.658], [6.752, 4.94, 24.651], [4.387, 3.623, 15.227], [0.472, 7.64, 22.931], [5.6, 9.981, 23.617], [2.826, 8.776, 19.68], [6.79, 8.651, 20.78], [7.514, 2.805, 22.718], [6.307, 6.241, 21.892], [4.264, 5.394, 20.06], [3.788, 7.784, 21.337], [2.092, 2.602, 22.552], [4.599, 5.53, 17.038], [2.844, 0.674, 22.38], [6.166, 8.009, 23.787], [7.318, 9.562, 18.3], [0.979, 7.441, 16.644], [1.172, 3.684, 14.381], [6.485, 0.394, 22.0], [4.726, 4.226, 22.654], [6.366, 1.806, 19.946], [3.613, 6.67, 24.179], [3.074, 4.251, 21.573], [2.025, 10.204, 18.301], [0.169, 0.705, 18.825], [8.648, 9.396, 23.079], [9.992, 0.93, 22.523], [3.991, 2.59, 20.696], [9.005, 2.526, 24.757], [1.973, 4.083, 19.821], [1.941, 5.765, 22.145], [4.56, 1.416, 23.204], [0.165, 4.021, 18.437], [1.275, 5.352, 17.383], [8.282, 1.055, 23.638], [1.18, 8.284, 20.559], [10.339, 9.305, 21.808], [8.406, 4.182, 23.852], [9.147, 3.896, 17.257], [9.566, 9.891, 19.926], [7.145, 6.572, 19.085], [2.563, 7.798, 22.935], [1.559, 9.729, 22.683], [3.017, 5.303, 18.441], [1.106, 5.641, 13.36], [2.815, 6.465, 10.205], [4.935, 1.568, 12.641], [0.374, 9.25, 15.555], [8.362, 5.874, 14.519], [9.781, 5.709, 12.655], [0.345, 6.54, 15.048], [7.498, 3.998, 19.002], [4.0, 0.002, 14.567], [1.806, 9.376, 13.416], [9.773, 0.709, 17.078], [6.399, 3.436, 16.913], [4.71, 7.208, 15.58], [9.72, 7.462, 11.171], [5.22, 9.298, 16.303], [8.404, 10.356, 15.21], [8.242, 2.504, 15.535], [6.226, 5.867, 11.47]]}, "structure_after_r2SCAN": {"cell_angstrom": [10.5, 10.5, 30.0], "elements": "Si O O Si Si Si Si O O Si Si O Si O O O O O O Si O O Si O O O O Si O Si O Si O O O O O O Si O O O Si O Si O Si Si O Si O Si Si O O Si O O O O O O O Si O Si O O O O O O O O O O Hf O O O O O O Hf Hf O Hf Hf Hf Hf O Hf O O Hf Hf Hf O O O O O O Hf Hf O O O O O O O Hf O O Hf O O O O O Hf O Hf O O O O O O O Hf O Hf O Hf Hf O O O Hf O Hf Hf Sr O O Sr O O Sr O Sr O O Ho Sr O O Sr Ho", "tags": "11100111110010101000110110011010100010101011100001110010100110110111010111121121121111111211121121112122112111212211122121112212122112112111221111111111111111111", "positions_angstrom": [[1.812, 2.762, 14.539], [4.285, 4.402, 12.702], [4.882, 7.608, 11.455], [3.596, 3.694, 6.583], [5.059, 10.08, 8.403], [5.165, 4.693, 16.706], [4.533, 5.306, 14.028], [6.627, 10.228, 13.508], [8.762, 1.71, 11.497], [10.288, 0.792, 15.562], [6.963, 6.134, 8.17], [6.933, 4.547, 8.461], [9.841, 0.512, 11.248], [4.485, 0.013, 5.192], [4.183, 4.209, 17.914], [4.47, 0.942, 7.707], [2.623, 2.304, 13.159], [0.477, 1.61, 7.85], [4.698, 9.013, 7.255], [1.615, 8.083, 7.042], [5.968, 6.05, 13.874], [10.394, 5.838, 9.331], [4.222, 6.594, 6.536], [10.143, 3.742, 11.1], [7.647, 3.92, 10.784], [10.227, 4.294, 7.192], [6.672, 10.283, 8.569], [5.056, 9.141, 11.116], [4.818, 5.117, 10.192], [5.058, 1.201, 6.189], [8.394, 3.791, 13.305], [3.952, 9.093, 5.791], [9.893, 10.458, 9.661], [4.401, 7.62, 5.255], [2.312, 8.982, 5.832], [0.42, 6.954, 6.969], [3.485, 6.533, 14.178], [8.428, 6.353, 7.468], [4.478, 3.636, 9.68], [5.656, 6.439, 7.278], [0.788, 0.565, 11.794], [4.059, 3.789, 8.13], [5.173, 0.513, 13.242], [3.488, 2.88, 10.728], [7.164, 3.251, 9.352], [4.502, 2.638, 5.739], [7.608, 0.792, 7.67], [0.862, 3.185, 7.667], [8.03, 2.126, 8.542], [7.49, 9.344, 12.37], [0.327, 1.98, 14.556], [0.678, 4.615, 10.292], [9.959, 5.845, 7.708], [2.048, 3.235, 6.567], [9.009, 9.803, 12.054], [10.395, 0.1, 8.104], [7.057, 6.875, 9.597], [1.39, 3.783, 9.094], [3.802, 5.15, 5.934], [4.321, 9.52, 9.711], [4.305, 10.021, 12.247], [8.996, 0.065, 7.241], [2.595, 2.031, 15.769], [3.853, 2.876, 12.308], [0.916, 9.347, 7.843], [8.777, 3.302, 11.854], [5.737, 2.589, 9.652], [6.577, 9.654, 11.057], [6.688, 1.162, 6.354], [1.746, 5.256, 11.261], [2.917, 7.122, 7.45], [7.616, 7.76, 12.55], [2.808, 8.099, 18.338], [10.229, 6.104, 19.796], [9.497, 8.466, 20.955], [7.147, 1.266, 24.724], [7.445, 9.86, 16.241], [10.118, 3.26, 19.673], [9.077, 7.042, 23.084], [1.655, 7.783, 12.055], [4.796, 1.473, 17.962], [10.341, 5.002, 22.343], [7.256, 8.053, 15.678], [8.856, 8.971, 19.096], [3.713, 10.974, 16.444], [10.044, 8.616, 17.586], [3.431, 2.58, 19.0], [5.82, 7.915, 20.097], [0.561, 3.344, 21.482], [5.675, 6.842, 23.594], [1.67, 3.149, 18.089], [5.998, 3.214, 21.736], [3.093, 9.033, 15.914], [3.988, 10.434, 23.552], [6.194, 11.191, 19.645], [10.735, 6.918, 21.67], [8.014, 8.62, 22.378], [1.834, 1.945, 20.48], [5.119, 9.44, 18.965], [4.195, 11.375, 20.543], [7.06, 5.844, 24.568], [4.553, 4.252, 15.269], [0.78, 8.543, 22.848], [5.907, 10.885, 23.534], [3.124, 9.614, 19.641], [7.1, 9.547, 20.682], [7.821, 3.709, 22.634], [6.623, 7.138, 21.807], [4.589, 6.28, 19.974], [4.12, 8.674, 21.272], [2.399, 3.506, 22.469], [4.831, 6.337, 16.886], [3.152, 1.577, 22.296], [6.473, 8.913, 23.704], [7.618, 10.389, 18.188], [1.28, 8.185, 16.587], [1.568, 4.336, 14.371], [6.793, 1.298, 21.916], [5.033, 5.129, 22.57], [6.648, 2.688, 19.84], [3.921, 7.574, 24.096], [3.377, 5.143, 21.503], [2.348, 11.035, 18.255], [0.505, 1.572, 18.753], [8.956, 10.3, 22.995], [10.3, 1.834, 22.439], [4.261, 3.449, 20.639], [9.312, 3.43, 24.673], [2.244, 5.012, 19.762], [2.248, 6.668, 22.061], [4.868, 2.32, 23.12], [0.456, 4.87, 18.362], [1.592, 6.163, 17.287], [8.59, 1.958, 23.554], [1.48, 9.116, 20.514], [10.642, 10.21, 21.752], [8.714, 5.085, 23.769], [9.453, 4.74, 17.136], [9.901, 10.756, 19.835], [7.454, 7.466, 18.99], [2.871, 8.701, 22.852], [1.866, 10.632, 22.6], [3.314, 6.155, 18.393], [1.354, 6.192, 13.337], [3.047, 6.873, 10.196], [5.222, 1.974, 12.555], [0.726, 10.017, 15.538], [8.59, 6.359, 14.624], [10.007, 6.118, 12.762], [0.725, 7.311, 14.929], [7.794, 4.939, 18.928], [4.237, 0.547, 14.49], [1.989, 9.831, 13.347], [10.074, 1.498, 17.017], [6.694, 4.325, 16.833], [5.006, 7.91, 15.379], [9.841, 7.672, 11.08], [5.549, 9.981, 16.233], [8.712, 11.031, 15.167], [8.454, 3.121, 15.639], [6.373, 6.03, 11.522]]}, "notes_on_the_results": {"known_limit": "Where our DFT code holds a lanthanide's 4f shell in the core, it uses pslibrary's PAW files with an added f projector. That projector was set by agreement with VASP, so a repeat in VASP isn't wholly independent. "}, "run_times": ["melt and quench of 2 cells with the learned potential PET-MAD, 64 runs (161 atoms): 2,515 to 6,656 s each on 4 vCPUs (AMD EPYC, Intel Xeon).", "r²SCAN relaxation in our DFT code, 128 runs (161 atoms): 128 to 1,848 s each on 16 vCPUs (AMD EPYC, Intel Xeon).", "HSE06 single point in our DFT code, 4 runs (161 atoms): 502 to 836 s each on 16 vCPUs (AMD EPYC, Intel Xeon)."]}